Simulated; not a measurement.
{"formula": "Cs3PbIn3Br8", "space_group": "R-3m", "property": "refractive index and optical absorption", "method": {"name": "r²SCAN+rVV10 by independent particles, moved to HSE06's gap, without excitons, local fields, phonons or spin–orbit coupling", "program": "dft", "known_error": "In our tests on 54 crystals with direct gaps over 1.2 eV, it missed the refractive index measured below the gap by 3% on average, while Abbe numbers were about a quarter too high, and absorption near the edge was often only half the measured."}, "notes": ["If p, d or f levels of Pb form a band edge, spin–orbit coupling mixes them, which can brighten a weak or forbidden transition, though not one that parity forbids, and can shrink the spread between polarisations.", "The onsets share the error of HSE06's gap. In our tests on ten halides of Tl or Pb, HSE06 without spin–orbit coupling missed the measured gap by 0.3 eV on average, either way.", "In our tests on five halides of Tl or Pb, HSE06's gap with the coupling was 0.4 to 1.0 eV narrower than the measured one.", "Coordinates of k are in the reciprocal axes of the conventional cell.", "The remaining notes are on the crystal's structure and ground state.", "Without spin–orbit coupling, the gap in r²SCAN+rVV10 of a halide of Tl or Pb is typically about 10% too narrow.", "With spin–orbit coupling a gap in r²SCAN+rVV10 is usually too narrow, so it needn't be nearer the real one than the gap without."], "caution": "Some of these results are doubtful; see the notes after them.", "structure": {"cell": {"a": 9.425, "c": 25.006}, "sites": [["Cs", "9d", 0.5, 0, 0.5], ["Pb", "3a", 0, 0, 0], ["In", "9e", 0.5, 0, 0], ["Br", "6c", 0, 0, 0.2584], ["Br", "18h", 0.1534, 0.8466, 0.0696]], "relaxed_in": "r²SCAN+rVV10", "starting_structure": "a calculated one from the Alexandria database"}, "values": {"refractive_index_at_long_wavelengths": 1.91, "electronic_permittivity": 3.64, "refractive_index_at_589_nm": 1.98, "refractive_index_at_589_nm_by_polarisation": {"across c": 1.99, "along c": 1.97}, "birefringence_at_long_wavelengths": 0.014, "birefringence_at_589_nm": 0.016, "abbe_number": 16, "onset_of_direct_absorption_at_1_per_μm_eV": 3.76, "onset_above_band_gap_eV": 0.56, "onset_of_direct_absorption_at_10_per_μm_eV": 4.19, "direct_absorption_at_589_nm_per_μm": 0, "efficiency_of_an_ideal_solar_cell_0.5_μm_thick_by_direct_absorption_percent": 0.7}, "ground_state": {"method": "r²SCAN+rVV10", "program": "dft", "energy_above_hull_meV_per_atom": 89, "magnetic_order": "none"}, "notes_on_the_results": {"notes": ["Every transition is moved up by 0.52 eV, which makes the least direct gap 3.33 eV, as in HSE06. The band gap in HSE06 is 3.20 eV, and without phonons nothing is absorbed between the two.", "The transition across r²SCAN+rVV10's least direct gap, at the zone-boundary point k = (0, 0, 1.5), is forbidden or nearly so: its Kane energy 2|p|²/m is under 0.01 eV. The first transition at that point whose mean Kane energy is 1 eV or more lies 0.82 eV higher.", "Direct absorption that is under 1 per μm, but can still matter in a thick piece, begins at the least direct gap of 3.33 eV.", "Some polarisation reaches 1 per μm at 3.50 eV, and at 3.88 eV all of them do, a spread of 0.38 eV. By axis, it is first reached at 3.88 eV across c and 3.50 eV along c.", "Up to 10 eV, the mean ε₂, smoothed by 0.1 eV, has a peak of 8.2 at 5.8 eV.", "Sunlight (AM1.5G) offers 1.1 mA/cm² above the band gap of 3.20 eV, of which a film 500 nm thick on a mirror, with no reflection at its front, absorbs 0.3 by direct transitions. With only the radiative loss of a perfect absorber with that gap, a film's efficiency would be 0.7%.", "Spin–orbit coupling, which is left out, narrows the least direct gap by 0.25 eV, and may move the onsets by as much."]}, "run_times": {"this_property": ["HSE06 single point with band energies (15 atoms, 16 k-points, bands at 2 k-points): 43 s on 16 vCPUs (Intel Xeon).", "r²SCAN+rVV10 single point with independent-particle optics (15 atoms, 3×3×3 k-mesh, 174 bands, k·p interpolation between the k-points): 92 s on 4 vCPUs (Intel Xeon).", "r²SCAN+rVV10 single point with independent-particle optics (15 atoms, 3×3×3 k-mesh, 1 k-point for the optics, 41 empty bands): 72 s on 4 vCPUs (Intel Xeon).", "Together these used 22 vCPU-minutes."]}}